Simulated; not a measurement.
{"formula": "La6MgTe8", "space_group": "Fm-3m", "property": "band gap", "method": {"name": "HSE06, without phonons or spin–orbit coupling, but for the values that name the coupling", "program": "dft", "known_error": "In our tests HSE06 closed several narrow gaps, of up to 0.3 eV, and an optical one of 0.75 eV. A zero can also be false where the real crystal has a lower symmetry."}, "notes": ["The calculation keeps the crystal's symmetry, so it could miss a gap that needs orbitals or charges to order, or atoms to pair."], "structure": {"cell": {"a": 12.846}, "sites": [["Mg", "4a", 0, 0, 0], ["La", "24d", 0, 0.25, 0.25], ["Te", "8c", 0.25, 0.25, 0.25], ["Te", "24e", 0.2392, 0, 0]], "relaxed_in": "r²SCAN+rVV10", "starting_structure": "a guess, made by putting other elements into a known structure and scaling its cell"}, "values": {"band_gap_eV": 0.0, "band_gap_with_spin_orbit_eV": 0.0}, "ground_state": {"method": "r²SCAN+rVV10", "program": "dft", "energy_above_hull_meV_per_atom": 30, "band_gap_eV": 0.0, "band_gap_with_spin_orbit_eV": 0.0, "magnetic_order": "none"}, "notes_on_the_results": {"notes": ["When HSE06 is made self-consistent with spin–orbit coupling, there is still no gap."]}, "run_times": {"this_property": ["HSE06 single point with band energies (15 atoms, 3×3×3 k-mesh, bands at 5 k-points): 38 s on 16 vCPUs (AMD EPYC).", "r²SCAN+SOC single point with band energies (15 atoms, 4×4×4 k-mesh, with a search for the band edges over many further k-points): 26 s on 16 vCPUs (AMD EPYC).", "HSE06+SOC single point with band energies (15 atoms, 3×3×3 k-mesh, bands at 1 k-point): 6.0 min on 8 vCPUs (AMD EPYC).", "r²SCAN single point, 2 runs (15 atoms): 8 s (16 k-points) and 17 s (6×6×6 k-mesh) on 4 vCPUs (AMD EPYC).", "r²SCAN single point with band energies (15 atoms, 5×5×5 k-mesh, bands at 32 k-points): 14 s on 16 vCPUs (AMD EPYC).", "Together these used 71 vCPU-minutes."]}}